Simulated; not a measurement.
{"formula": "ZrTi2Al2", "space_group": "P4/mbm", "property": "a calculation that gave no result", "of": {"calculation": "magnetocrystalline anisotropy", "settings": {"functional": "r2SCAN", "self-consistent": false}}, "method": {"name": "magnetocrystalline anisotropy, for the crystal as relaxed in r²SCAN", "program": "dft"}, "notes": ["The remaining notes are on the crystal's structure and ground state.", "r²SCAN can give a metal moments that are too large, or that the real one lacks, and can choose the wrong order."], "structure": {"cell": {"a": 7.496, "c": 3.207}, "sites": [["Zr", "2a", 0, 0, 0], ["Ti", "4h", 0.1751, 0.6751, 0.5], ["Al", "4g", 0.3783, 0.8783, 0]], "relaxed_in": "r²SCAN", "starting_structure": "a calculated one from the Alexandria database"}, "ground_state": {"method": "r²SCAN", "program": "dft", "energy_above_hull_meV_per_atom": 60, "magnetic_order": "antiferromagnetic"}, "notes_on_the_results": {"notes": ["The anisotropy is not settled, since the spins' response to spin–orbit coupling could not be solved."]}, "run_times": {"this_calculation": ["r²SCAN single point with force-theorem magnetic anisotropy, stopped by an error (20 atoms, 108 k-points, spin-polarised): 70 s on 16 vCPUs (Intel Xeon)."]}}